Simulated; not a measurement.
{"formula": "KCaF3", "space_group": "Pnma", "property": "point defect", "of": {"defect": "interstitial H"}, "method": {"name": "HSE06 supercell at one k-point, with the atoms held where r²SCAN left them after a search in PBEsol, and corrected for its size", "program": "VASP 6.6.1, with our DFT code for the band gap and the permittivities, and pydefect 0.10.1 for the correction", "known_error": "Hydrogen's levels were 0.09 eV from measured ones on average in eight semiconductors, though in wide gaps it came out deep where a shallow state is also seen."}, "notes": ["Charges from +1 to −1 were calculated, in a supercell of 80 atoms whose images lie 12.2 Å apart. There, at one mean-value k-point, away from Γ, VASP relaxed twelve defect structures with PBEsol, and then, with r²SCAN, the best at each charge that the defect held. A relaxation stops, often at its first step in the second functional, once it is predicted to gain under 4 meV more in the first or 8 meV in the second, and that gain is counted. One that runs out of steps may have up to 50 meV left. The size correction (after Kumagai and Oba) uses a static permittivity of 7.2 to 10.0 by axis.", "Only its likeliest places were calculated, so a lower one may have been missed. Only the nearest neighbours are listed, so longer bonds may be left out.", "The remaining notes are on the crystal's structure and ground state.", "The gap of a halide in r²SCAN is typically 25 to 35% too narrow, by our tests."], "caution": "Some of these results are doubtful; see the notes after them.", "values": {"host_band_gap_eV": 8.96, "stable_charges": [1, -1], "transition_levels": [{"charges": "+1/-1", "above_valence_band_eV": 6.31, "below_conduction_band_eV": 2.66}]}, "structure": {"cell": {"a": 6.227, "b": 8.697, "c": 6.113}, "sites": [["K", "4c", 0.0422, 0.25, 0.4891], ["Ca", "4a", 0, 0, 0], ["F", "4c", 0.4719, 0.25, 0.5831], ["F", "8d", 0.2096, 0.5443, 0.708]], "relaxed_in": "r²SCAN", "starting_structure": "a calculated one from the Materials Project"}, "ground_state": {"method": "r²SCAN", "program": "our DFT code", "energy_above_hull_meV_per_atom": 1, "magnetic_order": "none"}, "notes_on_the_results": {"notes": ["VASP then ran HSE06 on three of the defect's structures and on the perfect cell, with the atoms held. Those are the states that were stable in r²SCAN or might become so, and the hybrid hasn't tested any other charge. The valence-band top is the perfect cell's highest level, moved by r²SCAN's step from its k-point to the true top, and the gap of 9.0 eV is HSE06's by our DFT code.", "As the Fermi level rises through the gap, the defect's charge goes from +1 to −1. (+1/−1) lies 6.31 eV above the valence-band top and 2.66 eV below the conduction-band bottom. It takes more than one electron at once (negative U), and there the charge 0 lies 0.83 eV higher.", "Counting from the valence-band top, the study from r²SCAN's energies, in the same gap, has (+1/−1) at 6.17 eV.", "At a charge of +1, it has 2 F at 1.16 Å, and 2 F atoms have moved 0.7 Å towards it. At a charge of −1, it has 2 Ca at 2.30 Å, 2 K at 2.48 to 2.54 Å and 3 F at 2.48 to 2.67 Å, and 2 F atoms have moved 0.8 to 0.9 Å away from it.", "HSE06 often makes so wide a gap too narrow, by a few tenths of an eV or, in the widest, by over 2 eV, so levels may lie further from one edge or both than is given, and one just inside the true gap may be missed.", "The remaining notes are on the crystal's structure and ground state.", "Learned potentials relaxed some other structures of this formula and put them higher, and DFT didn't calculate them, so one may still be lower."]}, "run_times": {"this_property": ["Our DFT code, r²SCAN single point (20 atoms, 36 k-points): 8 s on 4 vCPUs (AMD EPYC).", "Our DFT code, HSE06 single point with band energies (20 atoms, 3×3×3 k-mesh, bands at 2 k-points): 80 s on 16 vCPUs (AMD EPYC).", "Our DFT code, r²SCAN single point with band energies (20 atoms, 64 k-points, bands at 4 k-points): 18 s on 4 vCPUs (AMD EPYC).", "Our DFT code, r²SCAN DFPT Γ-point phonons, permittivity and Born charges with their ground state (20 atoms, 36 k-points, further k-points of its own for the field's response): 34 s on 16 vCPUs (AMD EPYC).", "pydefect, finite-size charge corrections, 14 runs: 2 to 4 s each on 4 vCPUs, summing to 40 s.", "Its runs, timed or not, include those on the perfect crystal, and the semilocal search for the defect's structures."]}}